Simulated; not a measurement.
{"formula": "CuGa5S8", "space_group": "C2", "property": "relaxed structure and formation energy", "method": {"name": "r²SCAN", "program": "dft", "known_error": "On compounds other than oxides and halides in our tests, it missed measured formation enthalpies by 0.06 eV per atom and volumes by 1.6% on average. Its competing phases and elements may have used any of our builds. Put on one zero, their energies agreed within 0.13 meV per atom in nine of ten, but about one magnetic run in fifty ended in another state."}, "notes": ["A learned potential took the relaxation's first steps, and DFT finished it. No distortion of lower symmetry was looked for, except any that an order of spins or orbitals brings, so the crystal may be unstable against one.", "The hull is built from a list of measured and predicted phases of these elements, in the same method. Most of those were relaxed by a learned potential and then loosely by DFT, which in a few left the potential's cell as it was.", "In our tests the cohesive energies of 22 transition metals missed by 0.4 eV per atom on average, and a compound carries its elements' errors in proportion.", "A label such as Ga1 counts that element's sites, in the structure's order.", "The formation energy is relative to fcc Cu, α-Ga and orthorhombic S₈.", "r²SCAN puts Cu's and Ag's filled d levels too high, so such a compound's gap is typically 0.6 to 1.1 eV too narrow, and can close."], "values": {"formation_energy_eV_per_atom": -0.787, "energy_above_hull_meV_per_atom": 0, "cohesive_energy_eV_per_atom": 3.77, "band_gap_eV": 1.23, "gap_is_direct": true, "least_direct_gap_eV": 1.23, "density_g_per_cm3": 3.84, "volume_Å3_per_atom": 20.68, "magnetic_order": "none", "dimensions_of_bonding": 3, "is_polar": true, "nearest_neighbours_Å": {"Ga–S": 2.24, "Cu–S": 2.29}, "neighbours": {"Cu": "4 S at 2.29 Å [CuS₄ tetrahedron]", "Ga1, Ga2, Ga3 and Ga4": "4 S at 2.24 to 2.36 Å [GaS₄ tetrahedron, angles 103 to 114°]", "S1 and S3": "3 Ga at 2.30 to 2.36 Å", "S2 and S4": "2 Ga at 2.24 to 2.25 Å and 1 Cu at 2.29 Å"}, "shortest_distances_of_other_pairs_Å": {"Ga–Ga": 3.54, "Cu–Ga": 3.63}, "lowest_mixture_of_other_formulas": [{"formula": "Ga2S3", "space_group": "Cc", "share_of_atoms": 0.714, "formation_energy_eV_per_atom": -0.813, "structure_is_from": "the Materials Project"}, {"formula": "CuGaS2", "space_group": "I-42d", "share_of_atoms": 0.286, "formation_energy_eV_per_atom": -0.712, "structure_is_from": "the Materials Project"}], "energy_above_that_mixture_meV_per_atom": -3}, "measured": ["Measured on CuGa5S8 (amorphous): band gap 2.0 eV (film, spray pyrolysis).", "Measured on CuGa5S8 (amorphous): band gap 2.0 eV (film, spray-pyrolysed)."], "structure": {"cell": {"a": 7.456, "b": 10.42, "c": 7.452, "beta": 90.22}, "sites": [["Cu", "2a", 0, 0, 0], ["Ga", "2a", 0, 0.5124, 0], ["Ga", "2b", 0, 0.5002, 0.5], ["Ga", "2b", 0, 0.9876, 0.5], ["Ga", "4c", 0.2368, 0.7505, 0.2433], ["S", "4c", 0.0011, 0.3717, 0.2482], ["S", "4c", 0.012, 0.8708, 0.7521], ["S", "4c", 0.2472, 0.1271, 0.4948], ["S", "4c", 0.2471, 0.1297, 0.006]], "relaxed_in": "r²SCAN", "before_relaxation": {"source": "a guess, made by putting other elements into another crystal's structure, and relaxing or resizing it with learned potentials", "space_group": "C2", "cell": {"a": 7.452, "b": 10.429, "c": 7.455, "beta": 90.18}, "sites": [["Cu", "2a", 0, 0, 0], ["Ga", "2a", 0, 0.5124, 0], ["Ga", "2b", 0, 0.5006, 0.5], ["Ga", "2b", 0, 0.9881, 0.5], ["Ga", "4c", 0.237, 0.7508, 0.244], ["S", "4c", 0.0022, 0.372, 0.2482], ["S", "4c", 0.0125, 0.8708, 0.7516], ["S", "4c", 0.247, 0.1278, 0.4934], ["S", "4c", 0.2472, 0.1299, 0.0054]]}}, "notes_on_the_results": {"notes": ["Through its 4 S, Cu shares corners with 8 Ga. Through their 4 S, Ga1, Ga3 and Ga4 each share corners with 2 Cu and 6 Ga (Ga–S–Ga 104 to 111°). Through its 4 S, Ga2 shares corners with 8 Ga (Ga–S–Ga 105 to 109°).", "Another structure of this formula, one built by analogy with a form of CuAl₅S₈, in space group F-43m, lies 100 meV per atom above the crystal.", "The relaxed crystal is itself among the listed phases, one built by analogy with a form of CuIn₅Te₈.", "No moments survive from a start with parallel spins.", "The band gap is direct, at Γ."]}, "run_times": {"relaxation_and_ground_state": ["The learned potential PET-MAD, first guess at the structure, which DFT may not use (14 atoms): 16 s on 4 vCPUs (AMD EPYC).", "r²SCAN single point, 2 runs (14 atoms): 20 s (36 k-points, spin-polarised) and 25 s (128 k-points) on 4 vCPUs (AMD EPYC).", "r²SCAN relaxation (14 atoms, 36 k-points, 4 steps): 9 s on 16 vCPUs (AMD EPYC).", "r²SCAN single point with band energies (14 atoms, 36 k-points, bands at 75 k-points): 15 s on 16 vCPUs (AMD EPYC).", "r²SCAN single point with band energies (14 atoms, 36 k-points, bands at 10 k-points): 19 s on 4 vCPUs (AMD EPYC).", "Together these used 12 vCPU-minutes."]}}